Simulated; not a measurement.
{"formula": "LuB6O9(OH)3", "space_group": "R3c", "property": "band gap", "method": {"name": "HSE06, without phonons or spin–orbit coupling, but for the values that name the coupling", "program": "dft"}, "notes": ["HSE06's band edges were sought on its k-mesh, at points where the ground state's bands lie at or near their edges, and where its own levels pointed to a narrower gap. So a place that symmetry doesn't fix is usually taken from those bands, and is only rough.", "Coordinates of k are in the reciprocal axes of the conventional cell."], "values": {"band_gap_eV": 7.92, "gap_type": "indirect, but nearly direct", "valence_top_at": "near k = (0.14, 0.14, 0)", "conduction_bottom_at": "Γ", "least_direct_gap_eV": 7.94, "least_direct_gap_at": "Γ", "band_gap_with_spin_orbit_eV": 7.9}, "structure": {"cell": {"a": 8.379, "c": 20.381}, "sites": [["Lu", "6a", 0, 0, 0.0004], ["H", "18b", 0.0983, 0.5413, 0.0531], ["B", "18b", 0.0074, 0.2967, 0.5826], ["B", "18b", 0.1006, 0.4207, 0.8], ["O", "18b", 0.0555, 0.2268, 0.9258], ["O", "18b", 0.0856, 0.2218, 0.0814], ["O", "18b", 0.0879, 0.3462, 0.1837], ["O", "18b", 0.1329, 0.3344, 0.3004]], "relaxed_in": "r²SCAN", "starting_structure": "a guess, made by putting other elements into another crystal's structure, and relaxing or resizing it with learned potentials"}, "ground_state": {"method": "r²SCAN", "program": "dft", "energy_above_hull_meV_per_atom": 0, "band_gap_eV": 6.7, "magnetic_order": "none"}, "notes_on_the_results": {"notes": ["At their nearest, the two edges' k-points lie 0.21 Å⁻¹ apart.", "The gap with spin–orbit coupling is HSE06's, less the 0.02 eV that the coupling takes from the gap in r²SCAN on this structure."], "on_the_method": {"known_error": "In our tests on 19 crystals other than halides to which it gave over 6 eV, HSE06 missed the measured gap, mostly an edge of absorption, by 0.65 eV on average, and was usually too narrow."}}, "run_times": {"this_property": ["HSE06 single point with band energies (44 atoms, 16 k-points, bands at 3 k-points): 94 s on 16 vCPUs (Intel Xeon).", "r²SCAN+SOC single point with band energies (44 atoms, 3×3×3 k-mesh, with a search for the band edges over many further k-points): 2.1 min on 16 vCPUs (Intel Xeon).", "Together these used 59 vCPU-minutes.", "Of these, the runs added for a study of the band edges with spin–orbit coupling (methods run: r²SCAN+SOC) used 34 vCPU-minutes.", "A calculation may also rest on runs that weren't added for it."]}}